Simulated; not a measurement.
{"formula": "AgSc(SeO4)2", "space_group": "R-3", "property": "electric field gradients and quadrupole couplings", "method": {"name": "r²SCAN", "program": "dft", "known_error": "In our tests on 74 crystals, 83 quadrupole couplings of various elements lay typically 10% from the measured ones, and within 25% four times in five, though small ones can be far off."}, "notes": ["The gradients are for atoms at rest. Vzz is the tensor's principal value of largest size. A coupling is the size of eQVzz/h, for the isotope's tabulated quadrupole moment Q (Stone, IAEA, INDC(NDS)-0833, 2021). A site's number counts its element's sites in the structure's order.", "The remaining notes are on the crystal's structure and ground state.", "r²SCAN puts Cu's and Ag's filled d levels too high, so such a compound's gap is typically 0.8 to 1.5 eV too narrow, and can close."], "structure": {"cell": {"a": 5.018, "c": 21.956}, "sites": [["Ag", "3a", 0, 0, 0], ["Sc", "3b", 0, 0, 0.5], ["Se", "6c", 0, 0, 0.2497], ["O", "6c", 0, 0, 0.3233], ["O", "18f", 0.0179, 0.3642, 0.8902]], "relaxed_in": "r²SCAN", "starting_structure": "a calculated one from the Alexandria database"}, "values": {"sites": {"Ag": {"Vzz_1e21_V_per_m2": 2.44, "asymmetry": 0.0}, "Sc": {"Vzz_1e21_V_per_m2": -1.12, "asymmetry": 0.0, "Vzz_axis": "along c", "isotope": "45Sc", "quadrupole_coupling_size_MHz": 5.94, "highest_NQR_line_MHz": 1.27}, "Se": {"Vzz_1e21_V_per_m2": -6.69, "asymmetry": 0.0}, "O1": {"Vzz_1e21_V_per_m2": 17.5, "asymmetry": 0.0, "isotope": "17O", "quadrupole_coupling_size_MHz": 10.9, "highest_NQR_line_MHz": 3.26}, "O2": {"Vzz_1e21_V_per_m2": 16.7, "asymmetry": 0.17, "isotope": "17O", "quadrupole_coupling_size_MHz": 10.4, "highest_NQR_line_MHz": 3.09}}}, "ground_state": {"method": "r²SCAN", "program": "dft", "energy_above_hull_meV_per_atom": 43, "magnetic_order": "none"}, "run_times": {"this_property": ["r²SCAN single point with electric field gradients (12 atoms, 256 k-points): 15 s on 4 vCPUs (Intel Xeon)."]}}